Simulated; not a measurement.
{"formula": "La2Au4Ga3Si", "space_group": "P-4m2", "property": "orbital make-up of the electronic states", "method": {"name": "r²SCAN, with Löwdin's projections of the states", "program": "our DFT code", "known_error": "In our tests on 61 crystals, our DFT code and VASP agreed within 0.05 eV on a centre and 1 point on a share nine times in ten, but another choice of orbitals often changes a share by 10 to 60% of itself, and typically moves a centre by 0.1 eV, or by 0.3 for an early metal's d and 0.7 for a metal's p."}, "notes": ["Our DFT code projects the states on free atoms' orbitals, made orthogonal by Löwdin's method, and our own script averages over energy, so counts and shares are approximate.", "A shell's centre is the mean energy of the middle 80% of its filled states, over all its element's atoms, and its marks are the means around their 10% and 90% points. Its count includes its share of the bonds, so a formally empty shell has one too.", "Energies are from the Fermi level, and states are counted down to −12 eV, or −17 for La 5d, Ga 4s, Ga 4p and Si 3p. A shell may have gaps between its marks, so its centre is a mean and needn't be a level. Weight in a distant band can pull a mark far out, and the centre too.", "Densities of states are of both spins, and are converged to about 5%, except beside narrow peaks and in dips. Those at the Fermi level are averaged over about 0.1 eV, so beside a steep edge they take in its tail.", "The rest of the states lies in shells that aren't named, such as most elements' outer s, or in no orbital, as between the atoms. Most metals' empty p shells aren't projected on, so their neighbours' counts and shares take in part of that weight.", "The d shell of La is wide enough to take in part of the neighbours' states, so its weight in the filled states and at the Fermi level can be too high.", "The f shell of La is empty in the free atom, so its count is mixed in from other states, and its weight in the filled states and at the Fermi level depends much on the projection.", "These states are calculated without spin–orbit coupling, which would split Au 5d."], "values": {"filled_shells": {"La 5d": {"electrons_per_atom": 2.2, "centre_eV": -2.52, "lower_mark_eV": -7.3, "upper_mark_eV": -0.2}, "La 4f": {"electrons_per_atom": 0.2, "centre_eV": -1.95, "lower_mark_eV": -5.8, "upper_mark_eV": -0.2}, "Au 5d": {"electrons_per_atom": 9.5, "centre_eV": -5.29, "lower_mark_eV": -6.6, "upper_mark_eV": -3.7}, "Ga 4s": {"electrons_per_atom": 1.3, "centre_eV": -6.59, "lower_mark_eV": -9.0, "upper_mark_eV": -1.7}, "Ga 4p": {"electrons_per_atom": 2.3, "centre_eV": -3.07, "lower_mark_eV": -6.8, "upper_mark_eV": -0.4}, "Si 3p": {"electrons_per_atom": 2.9, "centre_eV": -3.66, "lower_mark_eV": -7.3, "upper_mark_eV": -0.9}}, "states_at_the_fermi_level_per_eV_per_atom": 0.46, "mean_states_per_eV_per_atom_in_ranges_from_the_fermi_level": {"−1.5 to 0 eV": 0.47, "−0.3 to 0 eV": 0.53, "0 to 0.3 eV": 0.44, "0 to 1.5 eV": 0.36}, "shares_at_the_fermi_level_percent": {"La 5d": 36, "Ga 4p": 31, "Au 5d": 10, "Si 3p": 6, "La 4f": 5, "Ga 4s": 4, "the rest": 10}, "states_at_the_fermi_level_per_eV_per_atom_of_its_element": {"La 5d": 0.81, "La 4f": 0.11, "Au 5d": 0.11, "Ga 4s": 0.056, "Ga 4p": 0.46, "Si 3p": 0.27}}, "structure": {"cell": {"a": 4.469, "c": 10.3}, "sites": [["La", "2g", 0, 0.5, 0.2537], ["Au", "1a", 0, 0, 0], ["Au", "1b", 0.5, 0.5, 0], ["Au", "2g", 0, 0.5, 0.6211], ["Ga", "1c", 0.5, 0.5, 0.5], ["Ga", "2g", 0, 0.5, 0.8681], ["Si", "1d", 0, 0, 0.5]], "relaxed_in": "r²SCAN", "starting_structure": "a calculated one from the Alexandria database"}, "ground_state": {"method": "r²SCAN", "program": "our DFT code", "energy_above_hull_meV_per_atom": 20, "magnetic_order": "none"}, "notes_on_the_results": {"notes": ["Within 1.5 eV of the Fermi level the density of states, per eV and atom and averaged over about 0.1 eV, is highest (0.56) at −0.20 eV. It stays above half of that from −2.63 to +0.88 eV, which reaches beyond those 1.5 eV. Within 1.5 eV of the Fermi level it is lowest (0.26) at +0.95 eV."]}, "run_times": {"this_property": ["Our DFT code, r²SCAN single point with density of states (10 atoms, 256 k-points, 1,575-point k-mesh for the density of states): 33 s on 16 vCPUs (AMD EPYC)."]}}